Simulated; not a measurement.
{"formula": "Ca3In2Si3O12", "space_group": "Ia-3d", "property": "point defect", "of": {"defect": "N on O's site"}, "method": {"name": "r²SCAN supercell at one k-point, searched from several starting structures in PBEsol, corrected for its size, and set against HSE06's band edges", "program": "VASP 6.6.1, with our DFT code for the band edges and the permittivity, and pydefect 0.10.1 for the correction", "known_error": "Twenty-four acceptors' levels were 0.26 eV from measured ones on average, and mostly too deep; formation energies were 0.5 eV off for Schottky and Frenkel pairs, nearly all in halides, and a like calculation of neutral oxygen vacancies was 0.8 eV off."}, "notes": ["The remaining notes are on the crystal's structure and ground state.", "The gap in r²SCAN is typically 20 to 30% too narrow, by our tests."], "caution": "Some of these results are doubtful; see the notes after them.", "structure": {"cell": {"a": 12.331}, "sites": [["Ca", "24c", 0.125, 0, 0.25], ["In", "16a", 0, 0, 0], ["Si", "24d", 0.375, 0, 0.25], ["O", "96h", 0.0404, 0.0528, 0.6611]], "relaxed_in": "r²SCAN", "starting_structure": "a calculated one from the Materials Project"}, "values": {"host_band_gap_eV": 5.66, "stable_charges": [2, 1, 0, -1], "transition_levels": [{"charges": "+2/+1", "above_valence_band_eV": 1.27, "below_conduction_band_eV": 4.39}, {"charges": "+1/0", "above_valence_band_eV": 1.9, "below_conduction_band_eV": 3.76}, {"charges": "0/-1", "above_valence_band_eV": 2.98, "below_conduction_band_eV": 2.69}], "formation_energy_with_fermi_level_at_valence_band_top_eV": {"+3": 0.01, "+2": -0.27, "+1": 1.01, "0": 2.91, "-1": 5.89}, "formation_energy_with_fermi_level_in_mid_gap_eV": 2.91, "growth_for_these_energies": {"favours_the_defect": "most", "chemical_potentials_from_elements_at_0_K_eV": {"N": -1.03, "O": -3.21}, "in_equilibrium_with": ["elemental In", "N₂ gas at 1000 K and 1 bar", "solid CaSiO₃ from the Materials Project"]}, "unpaired_electrons": {"+2": 1, "+1": 0, "0": 1, "-1": 0}, "capture_of_a_carrier": {"charge_before": -1, "captures": "hole", "zero_phonon_line_eV": 2.98, "relaxation_energy_eV": 1.14, "mean_phonon_energy_meV": 69, "huang_rhys_factor": 16.5, "classical_barrier_to_nonradiative_capture_eV": 0.75, "emission_peak_if_radiative_eV": 1.84, "emission_width_at_300_K_eV": 0.71}}, "ground_state": {"method": "r²SCAN", "program": "our DFT code", "energy_above_hull_meV_per_atom": 0, "magnetic_order": "none"}, "notes_on_the_results": {"notes": ["Charges from +3 to −1 were calculated, in a supercell of 80 atoms whose images lie 10.7 Å apart. There, at one mean-value k-point, away from Γ, VASP relaxed 15 defect structures with PBEsol, and then, with r²SCAN, the best at each charge that the defect held. A relaxation stops, often at its first step in the second functional, once it is predicted to gain under 4 meV more in the first or 8 meV in the second, and that gain is counted. One that runs out of steps may have up to 50 meV left. The size correction (after Kumagai and Oba) uses a static permittivity of 9.6.", "Aligned by the mean electrostatic potential, HSE06's valence-band top lies 0.81 eV below r²SCAN's, and its conduction-band bottom 0.27 eV above r²SCAN's, whose gap is 4.59 eV with the supercell's settings. Unless it is said below, a deep level stays put while those edges move, so its depth changes by that edge's shift.", "At a charge of −1, it has 1 Si at 1.66 Å, 1 In at 2.07 Å and 2 Ca at 2.36 Å, where O had 1 Si at 1.65 Å, 1 In at 2.15 Å and 2 Ca at 2.41 to 2.52 Å. At a charge of 0, with one unpaired electron and 76% of the atoms' spin on one N, it has 1 Si at 1.73 Å, 1 In at 2.17 Å and 2 Ca at 2.49 to 2.53 Å, where O had 1 Si at 1.65 Å, 1 In at 2.15 Å and 2 Ca at 2.41 to 2.52 Å. At a charge of +1, it has 1 O at 1.54 Å, 1 Si at 1.76 Å and 1 In at 2.28 Å, where O had 1 Si at 1.65 Å, 1 In at 2.15 Å and 1 Ca at 2.41 Å (of which 1 Ca is now 3.05 Å away), and lies 0.6 Å off the site, and one O atom has moved 0.7 Å towards the defect's site. At a charge of +2, with one unpaired electron and 69% of the atoms' spin on one N, it has 1 O at 1.41 Å and 1 Si at 1.82 Å, where O had 1 Si at 1.65 Å, 1 In at 2.15 Å and 1 Ca at 2.41 Å (of which 1 Ca is now 3.20 Å away and 1 In is now 2.39 Å away), and lies 0.7 Å off the site, and one O atom has moved 0.8 Å towards the defect's site.", "At a charge of −1 the defect can capture a hole from the valence-band top, which frees 2.98 eV. The atoms then move, by 2.0 amu^½ Å in mass-weighted distance, and give 1.14 eV to phonons, so the emission peaks at 1.84 eV. Of that relaxation, 0.42 eV is the correction for the cell's size, mostly for the ions' polarisation beyond it. The motion and its forces are only those within the cell. By the forces that set off that motion, the phonons' mean energy is 69 meV, and so the Huang–Rhys factor is 17. That makes the band 0.66 eV wide at half its height in the cold, and 0.71 eV at 300 K. The two states' parabolas cross 0.75 eV up, which is the classical barrier to capture without light. Any error in HSE06's gap passes into these energies. Stiff modes rule the phonons' mean energy, so the Huang–Rhys factor is a lower bound. The hole is taken from its band's edge, though by this method it first traps itself in this crystal, by 0.88 eV, which would lower the zero-phonon line by as much. In our tests in GaN, this method's emission peaks were 0.15 to 0.9 eV too low.", "N₂ and O₂ are taken as no richer than at 1000 K and 1 bar, and all else is at 0 K. With the Fermi level less than 0.13 eV above the valence-band top its energy is below zero, so it would form until it had pushed the Fermi level back.", "The size correction reaches 1.7 eV, so the energy at a charge of +3 is less sure. Only the nearest neighbours are listed, so longer bonds may be left out. HSE06 often makes so wide a gap too narrow, by a few tenths of an eV or, in the widest, by over 2 eV, so levels may lie further from one edge or both than is given, and one just inside the true gap may be missed. The edges' error also passes into the formation energies of charged states, and of those with a shallow or localised carrier."]}, "run_times": {"this_property": ["Our DFT code, r²SCAN single point (80 atoms, 3×3×3 k-mesh): 11 s on 16 vCPUs (AMD EPYC).", "Our DFT code, HSE06 single point (80 atoms, 2×2×2 k-mesh): 2.9 min on 32 vCPUs (AMD EPYC).", "Our DFT code, r²SCAN single point with band energies (80 atoms, 3×3×3 k-mesh, bands at 4 k-points): 12 s on 16 vCPUs (AMD EPYC).", "Our DFT code, r²SCAN DFPT Γ-point phonons, permittivity and Born charges with their ground state (80 atoms, 3×3×3 k-mesh, further k-points of its own for the field's response): 5.4 min on 16 vCPUs (AMD EPYC).", "pydefect, finite-size charge corrections, 17 runs: 2 to 3 s each on 4 vCPUs (AMD EPYC), summing to 36 s.", "Its runs, timed or not, include those on the perfect crystal, and any on an element, but not those behind its hull of competing phases."]}}